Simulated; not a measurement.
{"series": "Rh(C2H4)2(Cp)* + O* → Rh(cyclo[CCHCHCHCH])(C2H4)2* + OH* (Cp is cyclopentadienyl, C5H5), on the clean faces of conductors", "what_changes": "the face", "about": "These values are gathered from the members' own records, and the series may have further members that aren't given here. A pair of members is compared in the methods that have both. The methods disagree on it if two put it in opposite orders, each by more than any stated margin, and it's otherwise too close to tell if one is within that margin. Signs are counted likewise. A percentage is null where the mean size is within the margin. Agreement between methods doesn't show that they're right.", "quantities": [{"quantity": "the reaction's energy, in eV", "methods_and_checks": ["Plane-wave PAW DFT. rev-vdW-DF2 made the structures and vibrations, from starts that learned potentials proposed, and r²SCAN+rVV10, optB88-vdW and RPBE are single points on those structures. optB88-vdW is close kin to rev-vdW-DF2, so their agreement shows little, and RPBE has no dispersion, so it binds large fragments too weakly. A star marks what is adsorbed. Each fragment is alone in its cell on a clean face, where a film that grows is crowded and rough. Energies are electronic, with no zero-point energy unless they say so. Against 9 binding energies of H, O and small molecules on Ru, Rh and Ir, derived from measurements, the mean absolute error was 0.33 eV (29% of the mean size) in rev-vdW-DF2, 0.49 (43%) in r²SCAN+rVV10, 0.33 (29%) in optB88-vdW and 0.29 (25%) in RPBE. In rev-vdW-DF2, all of them were too strong. RPBE's error is mostly that of NH₃ and two alkanes, which it binds too weakly or not at all. In rev-vdW-DF2, 7 differences between them of over 0.2 eV (0.61 on average) were 25% off, and 100% had the right sign. So rev-vdW-DF2 missed our pass mark (0.2 eV and 25%, with differences under 50% off and 85% right in sign). Trends between faces are barely tested. No measured case had a halogen, a precursor or a large ligand, or was on Mo or a compound. In all 26 whole reactions that were checked against tabulated enthalpies (of metal halides, carbonyls and RuO₄), all four methods put the way from the gaseous precursor to the film too far uphill, by a mean 1.6 to 1.9 eV a molecule (47% to 57% of the mean size). Their spread doesn't show this error, and how it's shared among the steps is unknown."], "members": [{"member": "Rh(100)", "note": "Rh(C2H4)2(Cp)* has a ring that lies on the slab, and holds its Rh by only one carbon, so it's well on the way to splitting. Rh(cyclo[CCHCHCHCH])(C2H4)2* has a ring that lies on the slab, and holds its Rh by only one carbon, so it's well on the way to splitting.", "rev-vdW-DF2": -0.66, "r²SCAN+rVV10": -0.59, "optB88-vdW": -0.71, "RPBE": -0.81}, {"member": "Rh(111)", "note": "Rh(C2H4)2(Cp)* is taken as it lands from the gas, with no full bond from its Rh to the slab. A form with one may be much lower, and may be the one in which it lands on another face. Rh(cyclo[CCHCHCHCH])(C2H4)2* has a ring that lies on the slab, and holds its Rh by only one carbon, so it's well on the way to splitting.", "rev-vdW-DF2": -1.45, "r²SCAN+rVV10": -1.67, "optB88-vdW": -1.38, "RPBE": -0.62}, {"member": "Rh(211)", "note": "Rh(C2H4)2(Cp)* has a ring that lies on the slab, and holds its Rh by only one carbon, so it's well on the way to splitting. Rh(cyclo[CCHCHCHCH])(C2H4)2* has a ring that lies on the slab, and holds its Rh by only one carbon, so it's well on the way to splitting.", "rev-vdW-DF2": -1.53, "r²SCAN+rVV10": -1.7, "optB88-vdW": -1.4, "RPBE": -1.57}], "agreement": {"margin": 0.05, "all methods but RPBE": {"on_each_member's_sign": {"agree": 3, "disagree": 0}, "on_each_pair's_order": {"agree": 2, "disagree": 0, "too_close_to_tell": 1}}, "all methods": {"on_each_member's_sign": {"agree": 3, "disagree": 0}, "on_each_pair's_order": {"agree": 1, "disagree": 1, "too_close_to_tell": 1}}, "r²SCAN+rVV10 against rev-vdW-DF2": {"on_each_member's_sign": {"agree": 3, "disagree": 0}, "on_each_pair's_order": {"agree": 2, "disagree": 0, "too_close_to_tell": 1}, "mean_difference": -0.107, "mean_absolute_difference_as_percent_of_the_mean_size": 12.6, "mean_absolute_difference_in_changes_between_members_as_percent_of_their_mean_size": 33.3}, "optB88-vdW against rev-vdW-DF2": {"on_each_member's_sign": {"agree": 3, "disagree": 0}, "on_each_pair's_order": {"agree": 2, "disagree": 0, "too_close_to_tell": 1}, "mean_difference": 0.05, "mean_absolute_difference_as_percent_of_the_mean_size": 6.9, "mean_absolute_difference_in_changes_between_members_as_percent_of_their_mean_size": 20.7}, "RPBE against rev-vdW-DF2": {"on_each_member's_sign": {"agree": 3, "disagree": 0}, "on_each_pair's_order": {"agree": 2, "disagree": 1}, "mean_difference": 0.213, "mean_absolute_difference_as_percent_of_the_mean_size": 28.0, "mean_absolute_difference_in_changes_between_members_as_percent_of_their_mean_size": 112.6}}}, {"quantity": "the barrier, as the rise from the reactants to the highest of them, the top and the products, in eV", "methods_and_checks": ["Plane-wave PAW DFT. rev-vdW-DF2 made the structures and vibrations, from starts that learned potentials proposed, and r²SCAN+rVV10, optB88-vdW and RPBE are single points on those structures. optB88-vdW is close kin to rev-vdW-DF2, so their agreement shows little, and RPBE has no dispersion, so it binds large fragments too weakly. A star marks what is adsorbed. Each fragment is alone in its cell on a clean face, where a film that grows is crowded and rough. Energies are electronic, with no zero-point energy unless they say so. Against 15 barriers of small molecules on Ru, Rh, Ir and NiAl, derived from measurements (three are those of functionals that match molecular beams, one of them RPBE), the mean absolute error was 0.41 eV (46% of the mean size) in rev-vdW-DF2, 0.50 (55%) in r²SCAN+rVV10, 0.35 (39%) in optB88-vdW and 0.16 (18%) in RPBE. On average rev-vdW-DF2 put the 7 from the gas 0.56 eV (77%) too low, the 5 splittings on the surface 0.29 eV (31%) too low and the 3 recombinations 0.28 eV (22%) too high. In rev-vdW-DF2, 29 differences between them of over 0.2 eV (0.87 on average) were 58% off, and 86% had the right sign. So rev-vdW-DF2 missed our pass mark (0.2 eV and 25%, with differences under 50% off and 85% right in sign). RPBE met it. Trends between faces are barely tested. No measured case had a halogen, a precursor or a large ligand, or was on Mo or a silicide. In all 26 whole reactions that were checked against tabulated enthalpies (of metal halides, carbonyls and RuO₄), all four methods put the way from the gaseous precursor to the film too far uphill, by a mean 1.6 to 1.9 eV a molecule (47% to 57% of the mean size). Their spread doesn't show this error, and how it's shared among the steps is unknown."], "members": [{"member": "Rh(100)", "note": "Rh(C2H4)2(Cp)* has a ring that lies on the slab, and holds its Rh by only one carbon, so it's well on the way to splitting. Rh(cyclo[CCHCHCHCH])(C2H4)2* has a ring that lies on the slab, and holds its Rh by only one carbon, so it's well on the way to splitting.", "rev-vdW-DF2": 1.07, "r²SCAN+rVV10": 1.18, "optB88-vdW": 1.12, "RPBE": 1.12}, {"member": "Rh(111)", "note": "Rh(C2H4)2(Cp)* is taken as it lands from the gas, with no full bond from its Rh to the slab. A form with one may be much lower, and may be the one in which it lands on another face. Rh(cyclo[CCHCHCHCH])(C2H4)2* has a ring that lies on the slab, and holds its Rh by only one carbon, so it's well on the way to splitting.", "rev-vdW-DF2": 1.17, "r²SCAN+rVV10": 1.24, "optB88-vdW": 1.2, "RPBE": 1.25}, {"member": "Rh(211)", "note": "Rh(C2H4)2(Cp)* has a ring that lies on the slab, and holds its Rh by only one carbon, so it's well on the way to splitting. Rh(cyclo[CCHCHCHCH])(C2H4)2* has a ring that lies on the slab, and holds its Rh by only one carbon, so it's well on the way to splitting.", "rev-vdW-DF2": 1.37, "r²SCAN+rVV10": 1.37, "optB88-vdW": 1.55, "RPBE": 1.76}], "agreement": {"margin": 0.05, "all methods but RPBE": {"on_each_member's_sign": {"agree": 3, "disagree": 0}, "on_each_pair's_order": {"agree": 3, "disagree": 0}}, "all methods": {"on_each_member's_sign": {"agree": 3, "disagree": 0}, "on_each_pair's_order": {"agree": 3, "disagree": 0}}, "r²SCAN+rVV10 against rev-vdW-DF2": {"on_each_member's_sign": {"agree": 3, "disagree": 0}, "on_each_pair's_order": {"agree": 3, "disagree": 0}, "mean_difference": 0.06, "mean_absolute_difference_as_percent_of_the_mean_size": 5.0, "mean_absolute_difference_in_changes_between_members_as_percent_of_their_mean_size": 36.7}, "optB88-vdW against rev-vdW-DF2": {"on_each_member's_sign": {"agree": 3, "disagree": 0}, "on_each_pair's_order": {"agree": 3, "disagree": 0}, "mean_difference": 0.0867, "mean_absolute_difference_as_percent_of_the_mean_size": 7.2, "mean_absolute_difference_in_changes_between_members_as_percent_of_their_mean_size": 50.0}, "RPBE against rev-vdW-DF2": {"on_each_member's_sign": {"agree": 3, "disagree": 0}, "on_each_pair's_order": {"agree": 3, "disagree": 0}, "mean_difference": 0.173, "mean_absolute_difference_as_percent_of_the_mean_size": 14.4, "mean_absolute_difference_in_changes_between_members_as_percent_of_their_mean_size": 113.3}}}]}